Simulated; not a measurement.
{"formula": "AlSbSe3", "space_group": "Cmc2_1", "property": "band gap", "method": {"name": "HSE06, without phonons or spin–orbit coupling, but for the values that name the coupling", "program": "dft", "known_error": "In our tests on 150 semiconductors to which it gave 1 to 4 eV, HSE06 missed the measured gap by 0.3 eV on average, and was up to about 1 eV too narrow in ionic ones."}, "notes": ["HSE06's band edges were sought on its k-mesh, at points where the ground state's bands lie at or near their edges, and where its own levels pointed to a narrower gap. So a place that symmetry doesn't fix is usually taken from those bands, and is only rough.", "The change that spin–orbit coupling makes to the gap is from HSE06 made self-consistent with it.", "In our tests on 16 gaps under 4 eV, HSE06 with the coupling was 0.2 eV narrower than measured on average, and it can be 1 eV narrower in an ionic crystal.", "Coordinates of k are in the reciprocal axes of the conventional cell."], "values": {"band_gap_eV": 2.01, "gap_type": "indirect", "valence_top_at": "near k = (0.17, 1, 0)", "conduction_bottom_at": "Γ", "least_direct_gap_eV": 2.15, "least_direct_gap_at": "near k = (0.17, 0.5, 0)", "band_gap_with_spin_orbit_eV": 1.86, "least_direct_gap_with_spin_orbit_eV": 2.04}, "structure": {"cell": {"a": 3.969, "b": 21.925, "c": 6.336}, "sites": [["Al", "4a", 0, 0.1111, 0], ["Sb", "4a", 0, 0.3423, 0.0627], ["Se", "4a", 0, 0.0859, 0.3596], ["Se", "4a", 0, 0.2091, 0.8424], ["Se", "4a", 0, 0.4365, 0.3355]], "relaxed_in": "r²SCAN+rVV10", "starting_structure": "a calculated one from the Alexandria database"}, "ground_state": {"method": "r²SCAN+rVV10", "program": "dft", "energy_above_hull_meV_per_atom": 32, "band_gap_eV": 1.63, "band_gap_with_spin_orbit_eV": 1.5, "magnetic_order": "none"}, "run_times": {"this_property": ["HSE06 single point with band energies, 2 runs (10 atoms, 36 k-points): 17 s (bands at 2 k-points) and 31 s (bands at 5 k-points) on 16 vCPUs (AMD EPYC).", "HSE06+SOC single point with band energies (10 atoms, 36 k-points, bands at 2 k-points): 5.3 min on 32 vCPUs (Intel Xeon).", "Together these used 3.1 vCPU-hours."]}}